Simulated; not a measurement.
{"formula": "Y8RhZn2", "space_group": "C2/m", "property": "magnetic ground state among collinear orders", "method": {"name": "r²SCAN", "program": "dft", "known_error": "On metals with no moment on V to Ni or in an f shell in our tests, it told rightly whether a magnet has a net moment or is an antiferromagnet in 4 of 7, gave moments to 7 of 18 that have no magnetic order, and made weak magnets' moments several times too large. Its competing phases and elements may have used any of our builds. Put on one zero, their energies agreed within 0.13 meV per atom in nine of ten, but about one magnetic run in fifty ended in another state."}, "notes": ["The moments are spins alone, and a site's is that within a sphere whose radius is about 0.4 of its atom's shortest bond.", "A label such as Y1 counts that element's sites, in the structure's order.", "The polarisation is averaged over about 0.1 eV."], "caution": "Some of these results are doubtful; see the notes after them.", "structure": {"cell": {"a": 17.618, "b": 5.139, "c": 6.718, "beta": 105.05}, "sites": [["Y", "4i", 0.0879, 0, 0.4352], ["Y", "4i", 0.1596, 0, 0.9668], ["Y", "4i", 0.2987, 0, 0.6778], ["Y", "4i", 0.4704, 0, 0.2123], ["Rh", "2a", 0, 0, 0], ["Zn", "4i", 0.3106, 0, 0.2668]], "relaxed_in": "r²SCAN", "starting_structure": "a calculated one from the Alexandria database"}, "values": {"magnetic_order": "ferromagnetic", "kind_of_order_is_decided_in_this_method": false, "net_moment_μB_per_formula_unit": 0.34, "magnetisation_T": 0.013, "site_moments_μB": {"Y1": 0.05}, "spin_polarisation_at_fermi_level_percent": 0, "list_of_orders": [{"order": "parallel spins", "energy_meV_per_magnetic_atom": 0}, {"order": "no moments", "energy_meV_per_magnetic_atom": 2.6}]}, "ground_state": {"method": "r²SCAN", "program": "dft", "energy_above_hull_meV_per_atom": 57}, "notes_on_the_results": {"notes": ["By their coarse meshes of k-points, the list's energies can be several meV off.", "The magnetic order is undecided, since the lowest states are too close to rank with confidence. One of them has no moments, and the values are for another. DFT often gives a metal weak moments that the real one lacks, so this one's may not be real.", "No state is clearly lower than this one, of those found from seven collinear starts. The list's distances and energies, per magnetic atom, are from rougher runs with fewer k-points, on the structure relaxed from parallel spins. With the full k-points, and relaxed only where that promised a gain, the best other state lies 1.2 meV per magnetic atom higher. One rougher run, whose opposed spins are slight within the atomic spheres, ended 0.4 meV per magnetic atom below parallel spins, and isn't counted among the other states. The atoms that count as magnetic here are 1/4 of the Y."]}}